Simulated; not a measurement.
{"formula": "ZrAl4C4", "space_group": "P-3m1", "property": "Bader charges", "method": {"name": "r²SCAN, with Bader's analysis of the density", "program": "our DFT code", "known_error": "In our tests on over 100 crystals, our DFT code's and VASP's mean charges of an element differed by 0.01 e in the median, and by about 0.3 e at most, in perchlorates, where our DFT code's match a calculation with all the electrons."}, "notes": ["Sites are numbered by element in the order of the structure's list, and are given only where an element's atoms differ by 0.05 e or more.", "A Bader charge is not an oxidation state: in a salt it's usually smaller, and in an alloy it also counts how the atoms share the space.", "Our own script averages the atoms' charges, and gives any maximum of the density on a bond between two like atoms of a non-metal or metalloid to those atoms.", "Electrons between the atoms, as in an electride, count as an atom's unless the density has a maximum there."], "values": {"mean_charges_e": {"Zr": 2.03, "Al": 2.37, "C": -2.88}, "charges_of_unlike_sites_e": {"Al1": 2.34, "Al2": 2.4, "Al3": 2.34, "Al4": 2.4, "C1": -2.06, "C2": -3.17, "C3": -3.12, "C4": -3.13, "C5": -2.64}, "mean_basin_volumes_Å3": {"Zr": 11.4, "Al": 4.4, "C": 19.3}}, "structure": {"cell": {"a": 3.34, "c": 21.992}, "sites": [["Zr", "2d", "1/3", "2/3", 0.0618], ["Al", "2c", 0, 0, 0.1662], ["Al", "2c", 0, 0, 0.3519], ["Al", "2d", "1/3", "2/3", 0.5452], ["Al", "2d", "1/3", "2/3", 0.7314], ["C", "1a", 0, 0, 0], ["C", "1b", 0, 0, 0.5], ["C", "2c", 0, 0, 0.2542], ["C", "2d", "1/3", "2/3", 0.6323], ["C", "2d", "1/3", "2/3", 0.8747]], "relaxed_in": "r²SCAN", "starting_structure": "a calculated one from the Materials Project"}, "ground_state": {"method": "r²SCAN", "program": "our DFT code", "energy_above_hull_meV_per_atom": 18, "magnetic_order": "none"}, "run_times": {"this_property": ["Our DFT code, r²SCAN single point with Bader charges (18 atoms, 450 k-points): 10 s on 16 vCPUs (AMD EPYC)."]}}